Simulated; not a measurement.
{"formula": "ZrAl5", "space_group": "Cmmm", "property": "plasma frequency and Fermi velocity", "method": {"name": "r²SCAN", "program": "The DFT code and BoltzTraP2 26.3.1", "known_error": "In our tests on 28 metals, its plasma frequencies missed the measured ones by 13% in the median and were mostly too high, most of all in the magnets Fe and FeSn, at 1.7 and 2.6 times the measured."}, "notes": ["BoltzTraP2 interpolated the bands from 6380 irreducible k-points. The sums over the Fermi surface are at 300 K, without spin–orbit coupling. The plasma frequency is Drude's, unscreened. All electrons are taken to have one mean free path λ, which isn't calculated. Correlations that make electrons heavier are left out."], "values": {"plasma_frequency_eV": 5.32, "rms_fermi_velocity_1e5_m_per_s": 5.76, "resistivity_times_mean_free_path_1e-16_ohm_m2": 10.9, "lowest_plasma_frequency_eV": 4.43, "highest_plasma_frequency_eV": 6.04, "resistivity_times_mean_free_path_along_best_axis_1e-16_ohm_m2": 8.84, "resistivity_times_mean_free_path_along_worst_axis_1e-16_ohm_m2": 15.1}, "structure": {"cell": {"a": 4.064, "b": 12.653, "c": 3.937}, "sites": [["Zr", "2a", 0, 0, 0], ["Al", "2c", 0.5, 0, 0.5], ["Al", "4i", 0, 0.3329, 0], ["Al", "4j", 0, 0.1724, 0.5]], "relaxed_in": "r²SCAN", "starting_structure": "a calculated one from the Alexandria database"}, "ground_state": {"method": "r²SCAN", "program": "dft", "energy_above_hull_meV_per_atom": 87, "magnetic_order": "none"}, "notes_on_the_results": {"notes": ["The plasma frequency is 6.04 eV along a, 5.35 along b and 4.43 along c, with a root mean square of 5.32. On their own k-mesh, these sums have 0.55 states per eV and atom at the Fermi level.", "The resistivity times λ is 8.84 × 10⁻¹⁶ Ω m² along a, 10.4 along b and 15.1 along c, with a harmonic mean of 10.9."]}, "run_times": {"this_property": ["r²SCAN single point with band energies (6 atoms, 448 k-points, bands at 129 k-points): 12 s on 4 vCPUs (Intel Xeon).", "r²SCAN single point with band energies, 10 runs (6 atoms, 448 k-points): from 4 s (bands at 336 k-points) to 9 s (bands at 2,126 k-points) on 16 vCPUs (AMD EPYC), summing to 64 s.", "BoltzTraP2, band interpolation and Boltzmann transport, 4 runs (6 atoms, 5 bands): from 9 s (129 irreducible k-points) to 32 s (2,346 irreducible k-points) on 4 vCPUs (Intel Xeon), summing to 72 s.", "BoltzTraP2, band interpolation and Boltzmann transport (6 atoms, 5 bands, 6,380 irreducible k-points): 2.2 min on 32 vCPUs (Intel Xeon).", "Together these used 94 vCPU-minutes."]}}